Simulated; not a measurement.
{"formula": "LiSnF3", "space_group": "R3m", "property": "spin–orbit splittings at the band edges", "method": {"name": "r²SCAN with spin–orbit coupling", "program": "dft", "known_error": "In our tests on 11 semiconductors with no atom heavier than tellurium, r²SCAN's split-off energies were typically 5% under the measured ones (in Carrier and Wei, arXiv:cond-mat/0403409), while its gaps are usually too narrow, and its spin splittings have had only one test against measurement (Sakano et al., arXiv:1205.3005)."}, "notes": ["The bands, and so the gap, were made self-consistent with spin–orbit coupling, with no atom moved.", "Coordinates of k are in the reciprocal axes of the conventional cell.", "The remaining notes are on the crystal's structure and ground state.", "The gap of a halide in r²SCAN is typically 25 to 35% too narrow, by our tests."], "structure": {"cell": {"a": 5.704, "c": 7.127}, "sites": [["Li", "3a", 0, 0, 0], ["Sn", "3a", 0, 0, 0.4281], ["F", "9b", 0.1775, 0.8225, 0.8887]], "relaxed_in": "r²SCAN", "starting_structure": "a calculated one, made by putting other elements into a structure from the Materials Project or the Crystallography Open Database and relaxing it with the learned potential PET-OMat"}, "values": {"r²SCAN_gap_without_the_coupling_eV": 4.2, "r²SCAN_gap_with_the_coupling_eV": 4.18, "valence_top_at": "zone-boundary point k = (0, 0.5, 1)", "conduction_bottom_at": "zone-boundary point k = (0.5, 0, 0.5)", "valence_spin_splitting_meV": 0, "valence_spin_splitting_coefficient_α_eV_Å": "under 0.05", "conduction_spin_splitting_meV": 0, "conduction_spin_splitting_coefficient_α_eV_Å": 0.13}, "ground_state": {"method": "r²SCAN", "program": "dft", "energy_above_hull_meV_per_atom": 17, "magnetic_order": "none"}, "notes_on_the_results": {"notes": ["Without the coupling, neither edge is a threefold level that lies clear of the other bands, so no split-off energy is given.", "Spins at the valence edge: the band's two branches lie within 1 meV of each other. Near the zone-boundary point k = (0, 0.5, 1) they have no splitting that is linear in k, or one with a coefficient under 0.05 eV Å. The fit gives about 0.029, which is too small to be resolved here.", "Spins at the conduction edge: the band's two branches lie within 1 meV of each other. Near the zone-boundary point k = (0.5, 0, 0.5) they part by 2αk, with a linear coefficient α of 0.13 eV Å roughly along [2 1 2], 0.06 along [0 1 0], and next to nothing at right angles to both. The spins mix Rashba's pattern with Dresselhaus's. Their component along any one axis makes up at most 83% of their squared length, with each direction of k weighted by its splitting squared. The points that are equivalent to it, or nearly, have other axes, and over them all the share is 42%. Rashba's pattern makes up 72% of the spins' squared length, with the same weights."]}, "run_times": {"this_property": ["r²SCAN+SOC single point with band energies (5 atoms, 128 k-points, with a search for the band edges over many further k-points): 6 s on 16 vCPUs (Intel Xeon)."]}}